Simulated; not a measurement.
{"formula": "RhPtCu2", "space_group": "C2/m", "property": "electric field gradients and quadrupole couplings", "method": {"name": "r²SCAN", "program": "dft", "known_error": "These runs use the DFT code's usual PAW data, as the ground state did."}, "notes": ["The gradients are for atoms at rest. Vzz is the tensor's principal value of largest size. A coupling is the size of eQVzz/h, for the isotope's tabulated quadrupole moment Q (Stone, IAEA, INDC(NDS)-0833, 2021).", "Spin–orbit coupling is left out, which can move the gradients at and beside Pt. In our tests it moved some heavy elements' by next to nothing, and Bi's in Bi₂Se₃ by over half.", "We haven't compared a gradient at Pt with measurement, so the known error doesn't cover it.", "The gradients are those of the magnetic state, whose order, uneven filling of the orbitals or slight distortion can give a site a gradient or an asymmetry that the structure's symmetry forbids. Where it makes a site's atoms differ, the largest is given. An NQR line leaves out the hyperfine field of that order, which would split it."], "caution": "Some of these results are doubtful; see the notes after them.", "values": {"sites": {"Rh": {"Vzz_1e21_V_per_m2": -5.29, "asymmetry": 0.88}, "Pt": {"Vzz_1e21_V_per_m2": 2.3, "asymmetry": 0.44, "Vzz_axis": "along c"}, "Cu": {"Vzz_1e21_V_per_m2": -1.34, "asymmetry": 0.26, "isotope": "63Cu", "quadrupole_coupling_size_MHz": 7.1, "highest_NQR_line_MHz": 3.59}}}, "structure": {"cell": {"a": 8.62, "b": 2.673, "c": 4.662, "beta": 100.25}, "sites": [["Rh", "2a", 0, 0, 0], ["Pt", "2d", 0, 0.5, 0.5], ["Cu", "4i", 0.2507, 0, 0.7556]], "relaxed_in": "r²SCAN", "starting_structure": "a calculated one from the Alexandria database"}, "ground_state": {"method": "r²SCAN", "program": "dft", "energy_above_hull_meV_per_atom": 54, "magnetic_order": "antiferromagnetic", "kind_of_order_is_decided_in_this_method": false}, "notes_on_the_results": {"notes": ["At Pt, a coarser mesh of k-points changes the gradient by 13%.", "By Löwdin's projections in the DFT code, Pt's d orbitals hold 9.03 electrons, and dxy + dx²−y² − (dxz + dyz)/2 − dz² is +0.13, with z along the axis of Vzz. These counts move charge from anions to cations, so they compare only between sites with like neighbours, and to about 0.03 electron. A positive imbalance makes Vzz more positive, but uneven p orbitals, which aren't counted, often outweigh it.", "The gradient at Pt is what is left of large parts that cancel.", "At Rh and Cu, a coarser mesh of k-points may change the gradient by up to a quarter, or by 0.04 × 10²¹ V/m² where it is small.", "Where the asymmetry is near 1, Vzz's sign and axis say little.", "The remaining notes are on the crystal's structure and ground state.", "The magnetic order is undecided, since the lowest states are too close to rank with confidence. DFT often gives a metal weak moments that the real one lacks, so this one's may not be real.", "Spin–orbit coupling takes the ground state's largest spin moment from 0.23 to 0.16 μB."]}, "run_times": {"this_property": ["r²SCAN single point with electric field gradients (8 atoms, 4,116 k-points, spin-polarised): 2.1 min on 16 vCPUs (Intel Xeon).", "r²SCAN single point with electric field gradients on a coarser k-mesh as a check (8 atoms, 1,920 k-points, spin-polarised): 68 s on 16 vCPUs (Intel Xeon).", "r²SCAN single point (8 atoms, 2,160 k-points, spin-polarised): 84 s on 16 vCPUs (AMD EPYC).", "Together these used 74 vCPU-minutes."]}}